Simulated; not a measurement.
{"formula": "HgAuF5", "space_group": "P-1", "property": "Bader charges", "method": {"name": "r²SCAN+rVV10, with Bader's analysis of the density", "program": "our DFT code", "known_error": "In our tests on over 100 crystals, our DFT code's and VASP's mean charges of an element differed by 0.01 e in the median, and by about 0.3 e at most, in perchlorates, where our DFT code's match a calculation with all the electrons."}, "notes": ["Sites are numbered by element in the order of the structure's list, and are given only where an element's atoms differ by 0.05 e or more.", "A Bader charge is not an oxidation state: in a salt it's usually smaller, and in an alloy it also counts how the atoms share the space.", "Our own script averages the atoms' charges, and gives any maximum of the density on a bond between two like atoms of a non-metal or metalloid to those atoms.", "The values leave out spin–orbit coupling.", "The remaining notes are on the crystal's structure and ground state.", "In our tests on compounds of Rh, Ir, Pd, Pt or Au with oxygen or a halogen, the gap in r²SCAN+rVV10 was typically 30 to 50% narrower than HSE06's, which may itself be too wide."], "structure": {"cell": {"a": 4.267, "b": 4.87, "c": 4.632, "alpha": 79.86, "beta": 90.88, "gamma": 96.11}, "sites": [["Hg", "1a", 0, 0, 0], ["Au", "1h", 0.5, 0.5, 0.5], ["F", "1d", 0.5, 0, 0], ["F", "2i", 0.2166, 0.5089, 0.8185], ["F", "2i", 0.237, 0.1637, 0.455]], "relaxed_in": "r²SCAN+rVV10", "starting_structure": "a calculated one, made by putting other elements into a structure from the Materials Project or the Crystallography Open Database and relaxing it with the learned potential PET-OMat"}, "values": {"mean_charges_e": {"Hg": 1.41, "Au": 1.54, "F": -0.59}, "charges_of_unlike_sites_e": {"F1": -0.64, "F2": -0.58, "F3": -0.57}, "mean_basin_volumes_Å3": {"Hg": 17.2, "Au": 17.4, "F": 11.9}}, "ground_state": {"method": "r²SCAN+rVV10", "program": "our DFT code", "energy_above_hull_meV_per_atom": 22, "magnetic_order": "none"}, "run_times": {"this_property": ["Our DFT code, r²SCAN+rVV10 single point with Bader charges (7 atoms, 420 k-points): 10 s on 16 vCPUs (Intel Xeon)."]}}